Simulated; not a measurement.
{"formula": "La5AgTe4", "space_group": "Immm", "property": "electric field gradients and quadrupole couplings", "method": {"name": "r²SCAN+rVV10", "program": "dft", "known_error": "In our tests on 74 crystals, 83 quadrupole couplings of various elements lay typically 10% from the measured ones, and within 25% four times in five, though small ones can be far off."}, "notes": ["The gradients are for atoms at rest. Vzz is the tensor's principal value of largest size. A coupling is the size of eQVzz/h, for the isotope's tabulated quadrupole moment Q (Stone, IAEA, INDC(NDS)-0833, 2021). A site's number counts its element's sites in the structure's order.", "Spin–orbit coupling is left out, which can move the gradients at and beside Te. In our tests it moved some heavy elements' by next to nothing, and Bi's in Bi₂Se₃ by over half."], "caution": "Some of these results are doubtful; see the notes after them.", "values": {"sites": {"Ag": {"Vzz_1e21_V_per_m2": -11.5, "asymmetry": 0.57}, "La1": {"Vzz_1e21_V_per_m2": -4.95, "asymmetry": 0.22, "Vzz_axis": "along b (towards a neighbouring Ag)", "isotope": "139La", "quadrupole_coupling_size_MHz": 24.7, "highest_NQR_line_MHz": 5.26}, "La2": {"Vzz_1e21_V_per_m2": 1.61, "asymmetry": 0.31, "Vzz_axis": "along a", "isotope": "139La", "quadrupole_coupling_size_MHz": 8.02, "highest_NQR_line_MHz": 1.7}, "La3": {"Vzz_1e21_V_per_m2": 1.06, "asymmetry": 0.83, "Vzz_axis": "along b (towards a neighbouring Te)", "isotope": "139La", "quadrupole_coupling_size_MHz": 5.3, "highest_NQR_line_MHz": 1.05}, "Te1": {"Vzz_1e21_V_per_m2": -0.34, "asymmetry": 0.29}, "Te2": {"Vzz_1e21_V_per_m2": -0.83, "asymmetry": 0.04}}}, "structure": {"cell": {"a": 4.481, "b": 6.468, "c": 22.946}, "sites": [["Ag", "2a", 0, 0, 0], ["La", "2d", 0.5, 0, 0.5], ["La", "4j", 0.5, 0, 0.0948], ["La", "4j", 0.5, 0, 0.3001], ["Te", "4i", 0, 0, 0.1979], ["Te", "4i", 0, 0, 0.3992]], "relaxed_in": "r²SCAN+rVV10", "starting_structure": "a calculated one from the Alexandria database"}, "ground_state": {"method": "r²SCAN+rVV10", "program": "dft", "energy_above_hull_meV_per_atom": 31, "magnetic_order": "none"}, "notes_on_the_results": {"notes": ["At Ag, Te1 and Te2, a coarser mesh of k-points may change the gradient by up to a quarter, or by 0.04 × 10²¹ V/m² where it is small.", "Where the asymmetry is near 1, Vzz's sign and axis say little."]}, "run_times": {"this_property": ["r²SCAN+rVV10 single point with electric field gradients, 2 runs (10 atoms): 22 s (560 k-points) and 40 s (1,280 k-points) on 16 vCPUs (AMD EPYC)."]}}